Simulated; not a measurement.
{"formula": "HfSnS3", "space_group": "Pnma", "property": "Mössbauer parameters", "of": {"nucleus": "119Sn"}, "method": {"name": "r²SCAN+rVV10", "program": "dft", "known_error": "In our tests its isomer shifts missed 27 measured ones by 0.12 mm/s on average, and its splittings were typically a quarter off, and too large for tin(II)."}, "notes": ["The parameters are for atoms at rest. Velocities are for the γ ray of 23.87 keV. The splitting has the sign of eQVzz, for the excited level's tabulated quadrupole moment Q of −132 mb (Stone, IAEA, INDC(NDS)-0833, 2021).", "The isomer shift is against CaSnO₃ or SnO₂, from the density at the nucleus by a straight line that is fitted to the measured shifts of 27 sites. How well it ranks similar crystals hasn't been tested.", "Spin–orbit coupling is left out, which can move the gradients at and beside Hf and Sn. In our tests it moved some heavy elements' by next to nothing, and Bi's in Bi₂Se₃ by over half.", "The remaining notes are on the crystal's structure and ground state.", "The gap in r²SCAN+rVV10 is typically 20 to 30% too narrow, by our tests."], "structure": {"cell": {"a": 9.232, "b": 3.694, "c": 13.888}, "sites": [["Hf", "4c", 0.1604, 0.25, 0.0498], ["Sn", "4c", 0.0439, 0.25, 0.6712], ["S", "4c", 0.0142, 0.25, 0.8933], ["S", "4c", 0.1723, 0.25, 0.4942], ["S", "4c", 0.2691, 0.25, 0.2158]], "relaxed_in": "r²SCAN+rVV10", "starting_structure": "a measured one from the Crystallography Open Database"}, "values": {"sites": {"Sn": {"isomer_shift_mm_per_s": 3.41, "quadrupole_splitting_mm_per_s": 1.11, "Vzz_1e21_V_per_m2": -12.5, "asymmetry": 0.65, "Vzz_axis": "at 46° to its shortest bond (to S)"}}}, "ground_state": {"method": "r²SCAN+rVV10", "program": "dft", "energy_above_hull_meV_per_atom": 0, "magnetic_order": "none"}, "notes_on_the_results": {"notes": ["By Löwdin's projections, Sn's valence shell holds 1.82 s and 1.68 p electrons, of which the p orbital along the axis of Vzz holds 0.66 electrons, and the two across it 0.51 each on average. These counts move charge from anions to cations, so they compare only between sites with like neighbours, and to about 0.03 electron. In our tests an imbalance of under 0.2 electron followed the gradient poorly. In a few test crystals an s electron was worth about +3.6 mm/s of shift, and a p electron −0.4."]}, "run_times": {"this_property": ["r²SCAN+rVV10 single point with electric field gradients (20 atoms, 84 k-points): 15 s on 16 vCPUs (AMD EPYC).", "r²SCAN+rVV10 single point (20 atoms, 84 k-points): 16 s on 16 vCPUs (AMD EPYC).", "Together these used 8.3 vCPU-minutes."]}}